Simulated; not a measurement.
{"formula": "CaMgMnO4F", "space_group": "C2/c", "property": "Bader charges", "method": {"name": "r²SCAN+U (U = 1.7 eV on Mn), with Bader's analysis of the density", "program": "our DFT code", "known_error": "In our tests on over 100 crystals, our DFT code's and VASP's mean charges of an element differed by 0.01 e in the median, and by about 0.3 e at most, in perchlorates, where our DFT code's match a calculation with all the electrons."}, "notes": ["A Bader charge is not an oxidation state: in a salt it's usually smaller, and in an alloy it also counts how the atoms share the space.", "Our own script averages the atoms' charges, and gives any maximum of the density on a bond between two like atoms of a non-metal or metalloid to those atoms.", "The remaining notes are on the crystal's structure and ground state.", "In our tests on oxides, the gap in r²SCAN with a U missed measured ones by 0.5 eV on average, and was about as often too wide as too narrow.", "r²SCAN+U can choose the wrong magnetic order, or give one to a crystal that really has none."], "values": {"mean_charges_e": {"Ca": 1.66, "Mg": 1.78, "Mn": 1.99, "O": -1.14, "F": -0.88}, "mean_basin_volumes_Å3": {"Ca": 12.0, "Mg": 4.5, "Mn": 7.5, "O": 15.0, "F": 12.9}}, "structure": {"cell": {"a": 6.714, "b": 8.922, "c": 7.041, "beta": 113.38}, "sites": [["Ca", "4e", 0, 0.3329, 0.25], ["Mg", "4a", 0, 0, 0], ["Mn", "4e", 0, 0.6792, 0.25], ["O", "8f", 0.1142, 0.2156, 0.6189], ["O", "8f", 0.1774, 0.439, 0.9209], ["F", "4e", 0, 0.0807, 0.25]], "relaxed_in": "r²SCAN+U (U = 1.7 eV on Mn)", "starting_structure": "a calculated one from the Open Quantum Materials Database"}, "ground_state": {"method": "r²SCAN+U", "program": "our DFT code", "energy_above_hull_meV_per_atom": 91, "magnetic_order": "antiferromagnetic"}, "run_times": {"this_property": ["Our DFT code, r²SCAN+U single point with Bader charges (16 atoms, 245 k-points, spin-polarised): 45 s on 16 vCPUs (AMD EPYC)."]}}